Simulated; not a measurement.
{"title": "A matched pair for the selective deposition of Ru: RuO₄, with pyridine as the inhibitor, on TiN(100) and on SiO₂", "precursor": "RuO₄ [ruthenium tetroxide]", "inhibitor": "pyridine", "co-reactant": "H₂ [hydrogen]", "series": ["Selective deposition: each precursor, after pyridine, on two surfaces. The first is bare TiN(100), and the second is amorphous SiO₂ with 4.1 OH per nm²", "Selective deposition: RuO₄ [ruthenium tetroxide], after each inhibitor, on two surfaces. The first is bare TiN(100), and the second is amorphous SiO₂ with 4.1 OH per nm²"], "method": "Plane-wave PAW DFT, on periodic slabs. Learned potentials quenched any glass and proposed the poses and paths, and r²SCAN+rVV10 refined the lowest, so it gives the structures, bond lengths and charges. The other functionals' energies are single points on those structures, with hybrids only where the slab has a gap. A lower pose or path may exist, and only a few sorts of first reaction were searched. On a layer those were up to three sorts at what is left of the surface, and one attack on the inhibitor.", "known_errors": "Such calculations failed our test of whether they predict a measured selectivity. A kinetic rule, which we fixed beforehand, turned their energies into a call of growth on one surface, on the other, or with no selectivity. It was right for 22 of 50 published cases (44%), where always saying “no selectivity” is right for 25. Of the 25 selective cases it got 6 and had 3 backwards, and it called 9 of the other 25 selective. Where all the functionals agreed it was right for 19 of 38. On 24 further cases it got 11, as does that same guess. This tests the slabs, the energies and that rule together, and says nothing of any one energy's accuracy. The simpler comparisons of rates that are given here weren't tested themselves, and neither they nor the methods' agreement should be read as a forecast of whether or where a film grows. Each surface is one small, ideal patch, which is taken to stay as it is. A rate is that of the most reactive site that was found, however scarce, so a face with few such sites can seem as reactive as one with many. Steps, grain boundaries, dirt, later reactions, the precursor's decomposition in the gas and the growth of nuclei are left out, so a ratio of first steps' rates isn't a film's selectivity. This method's transition states missed our check against measurements: r²SCAN+rVV10 put 18 of 19, mostly of small molecules on silicon and metals, lower against the gas than experiments do, and was off by 0.38 eV on average (76% of their mean size, or 3.7 decades in a rate at 250 °C), and rev-vdW-DF2 by 0.30 eV (59%). A second check judged r²SCAN+rVV10's mean errors by pass marks that we fixed beforehand. Its measurements are mostly of small molecules, and its desorptions mostly of weakly bound ones, near 200 K. The 55 free-energy barriers to desorption from metals were 22% off, mostly too high, which passes, but is no better than guessing one value for all (rev-vdW-DF2 was 30% off, mostly too low, and misses). Without Au and Ag r²SCAN+rVV10's error is 32%, which would miss. The 31 on bare oxides and graphite were 18% off, which passes (rev-vdW-DF2 was 29% off, and misses). The 20 prefactors of desorption were 1.5 decades off, mostly too high, which only just passes, but is no better than guessing one value for all. The 16 free-energy barriers to a first reaction on metals were 26% off, mostly too low, which misses (rev-vdW-DF2 was 26% off, mostly too low, and misses). The 14 free-energy barriers to a layer's decomposition on metals were 51% off, mostly too high, which misses, and is no better than guessing one value for all (rev-vdW-DF2 was 50% off, and misses). The worst was four times too high, in a perfect layer that left its fragments no free site, and 3 more layers gave no value. The 10 chances that a precursor reacts at a collision were 4.2 decades off, too high in 8, which misses, and is no better than guessing one value for all (rev-vdW-DF2 was 4.0 decades off, too high in 8, and misses). About half of those references are our estimates from the dose that saturates a face, whereas the calculation is for its best site. The 12 chances that H₂ or CH₄ reacts at a collision with a metal were 1.6 decades off, too high in 12, which passes (rev-vdW-DF2 was 1.0 decades off, too high in 10, and passes). The 43 full layers' densities were 27% off, which misses. On metals the outcome was right for 42 of 43 molecules that react on heating, and 18 of 27 that leave whole, which misses. Another 5 of its slowest cases hadn't ended. No rate was checked for a precursor of Mo, Ru or Hf, on a native oxide, or for any precursor on a layer. The SiO₂ slab isn't in its lowest form. The values here count from the slab as it was prepared, unless they say otherwise.", "definitions": "Energies are electronic ones, in eV, with no zero-point term. A binding energy, a top and a reaction energy count from the surface and the molecule apart, and are negative where they lie lower. A reaction's top is its highest saddle, or what stands in for one, and its products may lie higher still. Its barrier is that top above the whole molecule's bound state, as it's given. No barrier was searched between that state and the gas or a path's start, so the desorption barrier is taken as the binding's size. A reaction's values are those of the site where its path was followed, and its product may lie lower at another. A table of the fastest reaction's rates takes each method's own fastest at each temperature. But on a layer each reaction's way in from the gas was followed too, and gives the top where it's the harder step. A layer's loss counts from the intact layer, with any co-reactant apart. It's that of one of the better-held molecules, so a weaker one may go sooner, and the last ones later. A method that has no value for it is given r²SCAN+rVV10's in the fates. Those and the uptakes are a freshly dosed layer's, before any co-reactant. A star marks what is bound to the surface, and ·H a molecule or ligand that has taken up a hydrogen.", "rates": {"about": "Rates are by transition-state theory, from each named method's energies on r²SCAN+rVV10's structures, with a value for each temperature. The spread is the range of the methods' logarithms. rev-vdW-DF2 and optB88-vdW are close kin, so their agreement shows little. Gases are ideal, with their translation, rigid rotation, symmetry number and spin. Calculated vibrations are r²SCAN+rVV10's harmonic ones, of the whole molecule and of the surface's light atoms that it engages. A small imaginary one counts as real, and any under 50 cm⁻¹ is raised to that. Vibrations from the clean face are r²SCAN+rVV10's harmonic ones for the same sort of state without the inhibitor, so they leave out any entropy that crowding takes. Estimated vibrations come from a rule of ours, which turns a gas's rigid motions into soft vibrations and is fitted to calculated ones, so their prefactors are only typical ones. On 919 calculated states, most of them outside that fit, it misses the free energy's thermal part by 12% on average (about 13-fold in a rate at 280 °C), and by far more with bulky ligands, so it's shifted to match a like calculated state where there is one. Every site is taken to cover 0.2 nm², to match the calculated one, to ignore its neighbours and to trap each molecule that strikes it while it's empty. Desorption follows from that by detailed balance. “At once” marks a constant over kT/h, about 10¹³ s⁻¹, where this theory fails and no spread is given. A reaction's rate is how fast an unreacted site is converted for good, if that were its only reaction. A product can fall back until its by-product leaves, or until a further step uses it up, which is assumed to take a second. Only the time that a site spends unreacted is counted, so a rate can exceed that step's. A reaction with no barrier, whose product lies below the bound molecule, is taken straight from the gas, with no wait as that molecule, so its rate is an upper limit. A layer's group that leaves as a molecule counts as lost only once it's in the gas. An H atom that splits off an arriving molecule on a metal is assumed not to return. The rate includes the wait for a molecule, so it can't exceed the collisions, and methods that all reach that limit may still differ on the barrier. Tunnelling, other conformers and a weakly bound molecule's free gliding are left out, so the spread isn't the whole error. These are single steps on an ideal face, and not rates of growth.", "celsius": [150, 250, 350], "pressures_Pa": {"precursor": 10, "inhibitor": 100, "co-reactant": 100}}, "surfaces": {"TiN(100)": {"is": "bare TiN(100)", "work_function_eV": {"r²SCAN+rVV10": 2.79}}, "SiO₂": {"is": "amorphous SiO₂ with 4.1 OH per nm²", "note": "This is one patch of 1.5 nm² of one glass, whose sites differ from each other and from other patches'. It has strained small rings, and hollows about 5 Å deep.", "slab's_band_edges_from_the_vacuum_eV": {"r²SCAN+rVV10": {"highest_filled": -8.15, "lowest_empty": -1.93}, "HSE06-D3(BJ)": {"highest_filled": -9.09, "lowest_empty": -1.75}}}}, "precursor_on_the_clean_surfaces": {"TiN(100)": {"cell": "1.16 nm², 104 atoms before the gas, 3×3 k-points and 540 eV", "doubts": ["Some of these results are doubtful; see the notes after them."], "whole_molecule": {"held_by": "4 bonds between its O and the face's Ti and 1 bond between its Ru and the face's N", "shortest_distances_Å": {"its O to the face's Ti": 1.73, "its Ru to the face's N": 1.98}, "its_most_stretched_bond": "Ru–O, by 22%", "bader_charge_of_the_bound_molecule_e": -2.63, "binding_energy_eV": {"r²SCAN+rVV10": -8.75, "rev-vdW-DF2": -7.29, "optB88-vdW": -7.72, "spread": "1.46 eV (17%)"}, "vibrations": "calculated", "desorption": {"log10_prefactor_per_second_at_250_C": 17.5, "log10_rate_constant_per_second": {"r²SCAN+rVV10": [-85.8, -66.1, -52.7], "rev-vdW-DF2": [-68.4, -51.9, -40.8], "optB88-vdW": [-73.5, -56.1, -44.3], "spread": [17.4, 14.2, 11.9]}}}, "fastest_reaction_by_r²SCAN+rVV10_at_250_C": {"equation": "RuO₄ → RuO₂* + O* + O*, in which further bonds part too", "doubts": ["Some of these results are doubtful; see the notes after them."], "sort": "scission of its Ru–O bond", "lengths_at_its_top_Å": {"Ru–O, parting": 2.93}, "bader_charge_of_the_gas's_atoms_at_its_end_e": -3.13, "reaction_energy_eV": {"r²SCAN+rVV10": -7.85, "rev-vdW-DF2": -6.43, "optB88-vdW": -6.95, "spread": "1.42 eV (18%)"}, "vibrations": "calculated", "log10_prefactor_per_second_at_250_C": 12.9, "notes_on_the_results": {"doubts": ["By r²SCAN+rVV10 at 250 °C its product mostly falls back, so its rate rests on the assumed further step, and would be higher if that is quicker.", "One of its bonds parts where no saddle was located, so its saddle is that of another stage.", "Bonds other than its own changed too, and the energies include that."]}}, "notes_on_the_results": {"doubts": ["The bound molecule has a bond far longer than in the gas (Ru–O, by 22%), so it's only loosely called whole."]}}, "SiO₂": {"cell": "1.45 nm², 101 atoms before the gas, 1×1 k-points and 540 eV", "whole_molecule": {"held_by": "no bond or hydrogen bond, going by distances", "shortest_distances_Å": {"its Ru to the face's O": 3.24}, "bader_charge_of_the_bound_molecule_e": -0.02, "binding_energy_eV": {"r²SCAN+rVV10": -0.64, "rev-vdW-DF2": -0.49, "optB88-vdW": -0.7, "HSE06-D3(BJ)": -0.7, "ωB97M-V": -0.62, "spread": "0.21 eV (33%)"}, "vibrations": "calculated", "desorption": {"log10_prefactor_per_second_at_250_C": 15.2, "log10_rate_constant_per_second": {"r²SCAN+rVV10": [8.9, 10.1, 10.9], "rev-vdW-DF2": [10.6, 11.5, 12.1], "optB88-vdW": [8.2, 9.5, 10.4], "HSE06-D3(BJ)": [8.2, 9.6, 10.5], "ωB97M-V": [9.1, 10.3, 11.1], "spread": [2.4, 2.0, 1.7]}}}, "fastest_reaction_by_r²SCAN+rVV10_at_250_C": {"equation": "O–H* + RuO₄ → O–RuO₃(OH)*", "doubts": ["Some of these results are doubtful; see the notes after them."], "sort": "addition of the face's O–H to its oxo ligand", "lengths_at_its_top_Å": {"O–H, parting": 1.39, "H–O, forming": 1.07, "Ru–O, forming": 2.22}, "bader_charge_of_the_gas's_atoms_at_its_end_e": -0.1, "reaction_energy_eV": {"r²SCAN+rVV10": 0.51, "rev-vdW-DF2": 0.62, "optB88-vdW": 0.41, "HSE06-D3(BJ)": 0.64, "ωB97M-V": 0.67, "spread": "0.26 eV (51%)"}, "vibrations": "calculated", "log10_prefactor_per_second_at_250_C": 11.0, "notes_on_the_results": {"doubts": ["By r²SCAN+rVV10 at 250 °C its product mostly falls back, so its rate rests on the assumed further step, and would be higher if that is quicker."]}}}}, "inhibitor_on_the_clean_surfaces": {"TiN(100)": {"cell": "1.16 nm², 104 atoms before the gas, 3×3 k-points and 510 eV", "whole_molecule": {"held_by": "1 bond between its N and the face's Ti and 1 bond between its C and the face's Ti", "shortest_distances_Å": {"its N to the face's Ti": 2.06, "its C to the face's Ti": 2.26}, "its_most_stretched_bond": "C–C, by 6%", "bader_charge_of_the_bound_molecule_e": -1.06, "binding_energy_eV": {"r²SCAN+rVV10": -1.34, "rev-vdW-DF2": -0.94, "optB88-vdW": -1.07, "spread": "0.40 eV (30%)"}, "vibrations": "calculated", "desorption": {"log10_prefactor_per_second_at_250_C": 18.2, "log10_rate_constant_per_second": {"r²SCAN+rVV10": [2.6, 5.6, 7.6], "rev-vdW-DF2": [7.4, 9.5, 10.9], "optB88-vdW": [5.8, 8.2, 9.8], "spread": [4.8, 3.9, 3.3]}}}, "fastest_reaction_by_r²SCAN+rVV10_at_250_C": {"equation": "pyridine → C₅H₄N* + H*, by C–H scission, on the face's metal atoms", "doubts": ["Some of these results are doubtful; see the notes after them."], "sort": "scission of one of its C–H bonds on the face's metal atoms", "lengths_at_its_top_Å": {"C–H, parting": 1.75}, "bader_charge_of_the_gas's_atoms_at_its_end_e": -1.12, "reaction_energy_eV": {"r²SCAN+rVV10": -0.69, "rev-vdW-DF2": -0.35, "optB88-vdW": -0.56, "spread": "0.34 eV (49%)"}, "vibrations": "calculated", "log10_prefactor_per_second_at_250_C": 14.2, "notes_on_the_results": {"doubts": ["By r²SCAN+rVV10 at 250 °C its H could return within a second, so its rate holds only if that H is carried off."]}}, "other_reactions": [{"equation": "pyridine → C₅H₄N* + H*, by C–H scission, with the H going to the face's N", "r²SCAN+rVV10": {"reaction_energy_eV": -0.17}, "notes_on_the_results": {"doubts": ["At 250 °C its product mostly falls back."]}}]}, "SiO₂": {"cell": "1.45 nm², 101 atoms before the gas, 1×1 k-points and 540 eV", "whole_molecule": {"held_by": "1 hydrogen bond between its N and the face's H", "shortest_distances_Å": {"its N to the face's H": 1.55}, "bader_charge_of_the_bound_molecule_e": 0.1, "binding_energy_eV": {"r²SCAN+rVV10": -1.17, "rev-vdW-DF2": -1.15, "optB88-vdW": -1.32, "HSE06-D3(BJ)": -1.28, "ωB97M-V": -1.12, "spread": "0.20 eV (17%)"}, "vibrations": "calculated", "desorption": {"log10_prefactor_per_second_at_250_C": 16.7, "log10_rate_constant_per_second": {"r²SCAN+rVV10": [3.8, 6.3, 7.9], "rev-vdW-DF2": [4.1, 6.5, 8.1], "optB88-vdW": [2.1, 4.9, 6.8], "HSE06-D3(BJ)": [2.5, 5.3, 7.1], "ωB97M-V": [4.4, 6.7, 8.3], "spread": [2.3, 1.8, 1.5]}}}, "reactions": "None was found, of the sorts that are searched."}}, "inhibitor_layers": {"TiN(100)": {"form": "a layer of C₅H₄N from pyridine, held by C–Ti and N–Ti bonds (pyridine → C₅H₄N* + ½ H₂)", "doubts": ["Some of these results are doubtful; see the notes after them."], "molecules_in_the_cell": 8, "molecules_per_nm2": 4.5, "height_Å": 5.4, "bonds_to_the_face": {"C–Ti": {"for_each_molecule": 1.0, "mean_Å": 2.22}, "N–Ti": {"for_each_molecule": 1.0, "mean_Å": 2.19}}, "share_of_the_face_hidden_from_above": 0.89, "widest_opening_from_above_Å": 1.6, "widest_opening_with_one_missing_Å": 2.1, "energy_of_adding_the_first_eV": {"r²SCAN+rVV10": -0.8, "rev-vdW-DF2": -0.61, "optB88-vdW": -0.74, "spread": "0.19 eV (24%)"}, "loss_by_H₂": {"equation": "C₅H₄N* + H₂ → pyridine + H*", "reaction_energy_with_the_by_product_in_the_gas_eV": {"r²SCAN+rVV10": 0.79, "rev-vdW-DF2": 0.69, "optB88-vdW": 0.88, "spread": "0.19 eV (24%)"}, "vibrations": "calculated", "log10_rate_per_molecule_per_second": {"r²SCAN+rVV10": [-2.2, -1.1, -0.3], "rev-vdW-DF2": [-2.5, -1.3, -0.6], "optB88-vdW": [-3.0, -1.7, -0.9], "spread": [0.8, 0.6, 0.6]}}, "notes_on_the_results": {"doubts": ["The program warned of the cell with 1 molecule (density in vacuum).", "The program warned of the cell with 2 molecules (density in vacuum).", "The program warned of the cell with 3 molecules (density in vacuum).", "The program warned of the cell with 4 molecules (density in vacuum).", "The program warned of the cell with 5 molecules (density in vacuum).", "The program warned of the cell with 6 molecules (density in vacuum).", "The program warned of the cell with 7 molecules (density in vacuum).", "The program warned of the cell with 8 molecules (density in vacuum).", "The program warned of the cell with 9 molecules (density in vacuum).", "The program warned of the layer with a hole (density in vacuum)."]}}, "SiO₂": {"form": "a layer of whole pyridine molecules (pyridine → pyridine*)", "doubts": ["Some of these results are doubtful; see the notes after them."], "molecules_in_the_cell": 3, "molecules_per_nm2": 2.1, "height_Å": 2.8, "hydrogen_bonds": {"the face's O–H to its N": {"for_each_molecule": 1.0, "mean_Å": 1.63}}, "share_of_the_face_hidden_from_above": 0.55, "widest_opening_from_above_Å": 5.6, "widest_opening_with_one_missing_Å": 5.7, "face's_protons_left_in_the_cell": {"O–H": 6}, "energy_of_adding_the_first_eV": {"r²SCAN+rVV10": -1.17, "rev-vdW-DF2": -1.15, "optB88-vdW": -1.32, "HSE06-D3(BJ)": -1.28, "ωB97M-V": -1.12, "spread": "0.20 eV (17%)"}, "notes_on_the_results": {"doubts": ["By r²SCAN+rVV10 this form wouldn't be taken up in 100 s at 100 Pa and then stay for a second, between 100 and 300 °C, so the layer may not form.", "The layer that we call full hides 55% of the face, not counting the face's own groups, and has an opening 5.6 Å wide. One more molecule can be added, and only our criterion on its energy stops the layer there."]}}}, "precursor_on_a_full_layer": {"TiN(100)": {"cell": "1.78 nm², with 240 atoms in the slab and its layer, 2×2 k-points and a cutoff of 540 eV", "doubts": ["Some of these results are doubtful; see the notes after them."], "not_searched": ["No further reaction was searched, since in the learned potential the precursor reacts freely with the face itself."], "whole_molecule": {"held_by": "the charge that it has traded with the surface, with no bond or hydrogen bond, going by distances", "shortest_distances_Å": {"its O to an inhibitor's H": 2.13}, "height_of_its_Ru_above_the_undisturbed_layer's_highest_heavy_atom_Å": 0.6, "bader_charge_of_the_bound_molecule_e": -0.98, "binding_energy_eV": {"r²SCAN+rVV10": -1.81, "rev-vdW-DF2": -1.37, "optB88-vdW": -1.63, "spread": "0.44 eV (24%)"}, "vibrations": "estimated", "desorption": {"log10_prefactor_per_second_at_250_C": 15.4, "log10_rate_constant_per_second": {"r²SCAN+rVV10": [-4.9, -1.0, 1.6], "rev-vdW-DF2": [0.4, 3.3, 5.2], "optB88-vdW": [-2.7, 0.8, 3.1], "spread": [5.3, 4.3, 3.6]}}}, "other_reactions": [{"equation": "RuO₄ → its products* (Ru–O parted)", "doubts": ["Some of these results are doubtful; see the notes after them."], "r²SCAN+rVV10": {"reaction_energy_eV": -4.55}, "notes_on_the_results": {"doubts": ["No barrier was found.", "That nothing hinders its way from the gas is the learned potential's finding alone."]}}], "notes_on_the_results": {"doubts": ["The bound precursor is partly or wholly an ion, with no bond to the face or the layer. Such ions repel, so this binding holds only for about one to a cell, and doesn't show that they would fill the sites. No hybrid checked that transfer of charge, which semilocal functionals tend to overstate."]}}, "SiO₂": "It wasn't calculated, since this layer isn't shown to stay at any of these temperatures, by any of the methods."}, "precursor_on_a_layer_with_one_molecule_missing": {"TiN(100)": {"cell": "1.78 nm², with 230 atoms in the slab and its layer, 2×2 k-points and a cutoff of 540 eV", "not_searched": ["No further reaction was searched, since in the learned potential the precursor reacts freely with the face itself."], "whole_molecule": {"held_by": "bonding of its O to the face's Ti and bonding of its Ru to the face's N", "shortest_distances_Å": {"its O to the face's Ti": 1.81}, "height_of_its_Ru_above_the_undisturbed_layer's_highest_heavy_atom_Å": -2.1, "bader_charge_of_the_bound_molecule_e": -2.23, "binding_energy_eV": {"r²SCAN+rVV10": -5.69, "rev-vdW-DF2": -4.6, "optB88-vdW": -5.03, "spread": "1.09 eV (19%)"}, "vibrations": "estimated", "desorption": {"log10_prefactor_per_second_at_250_C": 17.8, "log10_rate_constant_per_second": {"r²SCAN+rVV10": [-49.7, -36.8, -28.1], "rev-vdW-DF2": [-36.8, -26.3, -19.2], "optB88-vdW": [-41.8, -30.4, -22.7], "spread": [12.9, 10.5, 8.9]}}}, "fastest_reaction_by_r²SCAN+rVV10_at_250_C": {"equation": "RuO₄ → RuO₃* + O*", "doubts": ["Some of these results are doubtful; see the notes after them."], "sort": "scission of its Ru–O bond", "lengths_at_its_top_Å": {"Ru–O, parting": 2.32}, "reaction_energy_eV": {"r²SCAN+rVV10": -5.66, "rev-vdW-DF2": -4.45, "optB88-vdW": -4.94, "spread": "1.21 eV (21%)"}, "vibrations": "from the clean face and estimated", "log10_prefactor_per_second_at_250_C": 13.2, "notes_on_the_results": {"doubts": ["By r²SCAN+rVV10 at 250 °C its product mostly falls back, so its rate rests on the assumed further step, and would be higher if that is quicker."]}}}, "SiO₂": "It wasn't calculated, since this layer isn't shown to stay at any of these temperatures, by any of the methods."}, "comparison": {"about": "These are calculated steps on ideal slabs, and no forecast of whether or where a film grows, even where the methods agree. A rule that we built on such steps called 22 of 50 published cases of selective deposition rightly (44%), where always saying “no selectivity” gets 25. What follows comes from the same states as the rates above. The precursor's uptake is how often an empty site gains it for at least a second. Where the bound molecule stays that long, every collision is assumed to count, less any that a calculated saddle before that state turns back. Otherwise it's the collisions times the chance of its likeliest reaction that leaves its central atom there. It has a range where a product can fall back or carry that atom off, or where the whole molecule, if it ignored its neighbours, would fill most sites but leaves within a second, as the further step that uses that state up takes a second or no time. Where r²SCAN+rVV10 has a by-product leave within that second, its calculated exit is the further step, and gives no range. By our own criterion the inhibitor stays where a lone molecule takes the layer's form within 100 s at 100 Pa, and then can't return to the gas within a second. A form that loses an H to a metal, or an acidic one to a bare metallic nitride's N or a metal's adsorbed O (whose hop to the metal is assumed), stays instead unless it's over 0.2 eV uphill in free energy, with that H adsorbed or gone as H₂ at 0.1 Pa, and always where we lack the H's energy. The layer is then taken to be complete, unless heat removes one of its molecules, or takes one over the top of a scission on a metal (other than a β hydrogen's), within a second, which may only thin it, and the precursor then has no rate. Nor has it where a form that wouldn't last crosses such a top, or loses one of two fragments other than H, sooner than it returns to the gas. Otherwise, where no form stays the surface is taken to be clean, though a few molecules may still break there, and where only another form does, whose layer wasn't calculated, the precursor has no rate. A layer is full by our own cut-off on what a further molecule gains, and a missing molecule's site is as it was before the inhibitor came. Further bonds, cross-links and reactions of a molecule's leftover ligands are left out, and only a few sorts of loss were searched. A form that has given off a by-product is assumed not to return, though on a hydroxylated oxide it might, by taking a neighbouring OH's proton.", "the_inhibitor's_fate": {"TiN(100)": {"note": "These leave out its decomposition, which has no calculated rate.", "r²SCAN+rVV10": ["stays unless it decomposes", "stays unless it decomposes", "stays unless it decomposes"], "rev-vdW-DF2": ["stays unless it decomposes", "stays unless it decomposes", "stays but may not fill its layer"], "optB88-vdW": ["stays unless it decomposes", "stays unless it decomposes", "stays unless it decomposes"]}, "SiO₂": {"r²SCAN+rVV10": ["doesn't stay", "doesn't stay", "doesn't stay"], "rev-vdW-DF2": ["doesn't stay", "doesn't stay", "doesn't stay"], "optB88-vdW": ["doesn't stay", "doesn't stay", "doesn't stay"], "HSE06-D3(BJ)": ["doesn't stay", "doesn't stay", "doesn't stay"], "ωB97M-V": ["doesn't stay", "doesn't stay", "doesn't stay"]}}, "log10_of_the_precursor's_uptake_on_TiN(100)_over_that_on_SiO₂": {"without the inhibitor": {"r²SCAN+rVV10": ["11.3 to 23.4", "10.0 to 22.0", "9.1 to 21.1"], "rev-vdW-DF2": ["12.2 to 24.7", "10.7 to 23.1", "9.6 to 21.9"], "optB88-vdW": ["10.1 to 22.2", "9.0 to 21.1", "8.2 to 20.3"], "spread": [2.5, 2.0, 1.6]}}, "at_250_C": {"the inhibitor": "By r²SCAN+rVV10, on TiN(100) the inhibitor stays unless it decomposes, and on SiO₂ it doesn't stay. On TiN(100) the layer's form lasts only if the H that it loses is carried off. On TiN(100) H₂ removes a better-held molecule of the layer in about 10^1 s (C₅H₄N* + H₂ → pyridine + H*, +0.8 eV). What that leaves can differ from the calculated gap. On TiN(100) no rate is given for the layer's loss by heat.", "without the inhibitor": "By r²SCAN+rVV10, on TiN(100) the precursor binds by 8.8 eV and stays, and is assumed to be taken up at every collision, which is an upper limit, as any barrier on its way in is left out. On TiN(100) its bound state already has a bond far longer than in the gas, and so is partly reacted. On SiO₂ the precursor is taken up by reacting (O–H* + RuO₄ → O–RuO₃(OH)*), at under 10^-10 s⁻¹, or at about 10^-6 s⁻¹ if that product, which can fall back, is used up at once. Its calculated uptake is at least tenfold faster on TiN(100) by all 3 methods."}}, "run_times": {"about": "Measured hours of all the calculations that this pair draws on, most of which other records share. A card is a GPU.", "programs": ["dft", "dft", "PET-MAD-S 1.6.0", "simple-dftd3 1.7"], "r²SCAN+rVV10": {"core_hours": 764.42}, "rev-vdW-DF2": {"core_hours": 117.23}, "optB88-vdW": {"core_hours": 114.36}, "HSE06-D3(BJ)": {"core_hours": 0.13, "card_hours": 0.06}, "ωB97M-V": {"core_hours": 0.29, "card_hours": 0.12}, "searches, and other runs": {"core_hours": 329.6, "card_hours": 0.16}}}